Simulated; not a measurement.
{"formula": "RbTl2Zn2F7", "space_group": "I4/mmm", "property": "spin–orbit splittings at the band edges", "method": {"name": "r²SCAN with spin–orbit coupling", "program": "dft", "known_error": "In our tests on 11 semiconductors with no atom heavier than tellurium, r²SCAN's split-off energies were typically 5% under the measured ones (in Carrier and Wei, arXiv:cond-mat/0403409), while its gaps are usually too narrow, and its spin splittings have had only one test against measurement (Sakano et al., arXiv:1205.3005)."}, "notes": ["The bands, and so the gap, were made self-consistent with spin–orbit coupling, with no atom moved.", "The crystal has an inversion, which with time reversal keeps every level twofold, so no band's spins are split.", "Coordinates of k are in the reciprocal axes of the conventional cell.", "The remaining notes are on the crystal's structure and ground state.", "Without spin–orbit coupling, the gap in r²SCAN of a halide of Tl or Pb is typically about 10% too narrow.", "With spin–orbit coupling a gap in r²SCAN is usually too narrow, so it needn't be nearer the real one than the gap without."], "structure": {"cell": {"a": 4.105, "c": 22.164}, "sites": [["Rb", "2a", 0, 0, 0], ["Tl", "4e", 0, 0, 0.1857], ["Zn", "4e", 0, 0, 0.4071], ["F", "2b", 0, 0, 0.5], ["F", "4e", 0, 0, 0.3174], ["F", "8g", 0, 0.5, 0.0926]], "relaxed_in": "r²SCAN", "starting_structure": "a calculated one, made by putting other elements into a structure from the Materials Project or the Crystallography Open Database and relaxing it with the learned potential PET-OMat"}, "values": {"r²SCAN_gap_without_the_coupling_eV": 4.42, "r²SCAN_gap_with_the_coupling_eV": 4.19, "valence_top_at": "near k = (0.48, 0, 0)", "conduction_bottom_at": "near k = (0.46, 0, 1)", "valence_spin_splitting_meV": 0, "valence_spin_splitting_coefficient_α_eV_Å": 0, "conduction_spin_splitting_meV": 0, "conduction_spin_splitting_coefficient_α_eV_Å": 0}, "ground_state": {"method": "r²SCAN", "program": "dft", "energy_above_hull_meV_per_atom": 0, "magnetic_order": "none"}, "notes_on_the_results": {"notes": ["Without the coupling, neither edge is a threefold level that lies clear of the other bands, so no split-off energy is given."]}, "run_times": {"this_property": ["r²SCAN+SOC single point with band energies (12 atoms, 49 k-points, with a search for the band edges over many further k-points): 24 s on 16 vCPUs (Intel Xeon)."]}}